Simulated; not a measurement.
{"formula": "SnTe2", "space_group": "Pbca", "property": "surface energy and work function", "of": {"face": "(1 0 0)", "termination": "Te, with Sn at 0.79 Å beneath it as cut"}, "method": {"name": "r²SCAN+rVV10 on a slab", "program": "dft", "known_error": "In our r²SCAN tests, work functions were 0.2 eV too low on average and up to 0.7 (37 faces of 16 crystals), and five elements' mean surface energies within 21% of measurement; compounds' are untested."}, "notes": ["The surface stress is rough: in our test on one face of a metal, it went from 0.8 to 1.9 N/m with the mesh and the thickness.", "The cut breaks 7.0 Sn–Te (3.18 Å) bonds per nm², for the two new faces together.", "The slab is bare and stoichiometric. A learned potential (PET-OMat) chose its cut and starting positions, from which r²SCAN+rVV10 relaxed it. A reconstruction may have been missed, and no other thickness was tried.", "The values leave out spin–orbit coupling.", "The remaining notes are on the crystal's structure and ground state.", "The crystal's structure is within 0.1 Å of space group Pa-3."], "caution": "Some of these results are doubtful; see the notes after them.", "values": {"surface_energy_J_per_m2": 0.2, "work_function_eV": null, "tensile_surface_stress_averaged_over_directions_N_per_m": 0.6, "outer_atoms_move_out_from_slab_middle_A": {"Te": -0.04}}, "structure": {"cell": {"a": 7.51, "b": 7.566, "c": 7.558}, "sites": [["Sn", "4a", 0, 0, 0], ["Te", "8c", 0.1047, 0.1069, 0.3932]], "relaxed_in": "r²SCAN+rVV10", "starting_structure": "a calculated one from the Open Quantum Materials Database", "slab": {"atoms": 24, "thickness_A": 15.0, "surface_cell": {"a": 7.56, "b": 7.57, "gamma": 90.0}}}, "ground_state": {"method": "r²SCAN+rVV10", "program": "dft", "energy_above_hull_meV_per_atom": 91, "magnetic_order": "none"}, "notes_on_the_results": {"notes": ["The crystal has next to no gap, but the slab has one of 0.49 eV, and its Fermi level is taken at the middle of that. So its levels are unreliable, and aren't given as values.", "The atoms of so soft a crystal can stay where the learned potential left them, with forces under the limit, so the outer atoms' moves are unsure.", "The remaining notes are on the crystal's structure and ground state.", "Another structure of this formula, one built by analogy with a form of SnS₂, in space group P6_3mc, lies 48 meV per atom below the crystal.", "Spin–orbit coupling takes the ground state's density of states at the Fermi level from 0.17 to 0.23 per eV per atom."]}, "run_times": {"this_property": ["The learned potential PET-OMat, first guess at the structure, which DFT may not use (12 atoms): 11 s on 4 vCPUs (AMD EPYC).", "The learned potential PET-OMat, screening and relaxations of candidate slabs, 3 runs (at most 112 atoms): from 50 s (1 face) to 6.9 min (12 faces) on 16 vCPUs (AMD EPYC), summing to 8.7 min.", "r²SCAN+rVV10 relaxation in a fixed cell, 3 runs (24 atoms, 25 k-points, cell with vacuum, 5 steps): 35 to 41 s each on 16 vCPUs, summing to 1.9 min.", "r²SCAN+rVV10 single point, 6 runs: from 13 s (12 atoms, 576 k-points) to 52 s (24 atoms, 64 k-points, cell with vacuum) on 16 vCPUs (AMD EPYC), summing to 3.3 min.", "r²SCAN+rVV10 single point with band energies, 3 runs (24 atoms, 64 k-points, bands at 16 k-points, cell with vacuum): 53 to 74 s each on 16 vCPUs (AMD EPYC), summing to 3.2 min.", "Together these used 4.6 vCPU-hours.", "These runs were for 3 cuts of its faces together."]}}